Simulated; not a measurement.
{"formula": "Mn2P4O13", "space_group": "P2_1/c", "property": "band gap and magnetic moments under pressure", "method": {"name": "r²SCAN+U (U = 1.7 eV on Mn), from cells of slightly less and more volume with the shape and atoms relaxed, at 0 K", "program": "dft", "known_error": "In our tests of r²SCAN on nine mostly stiff crystals without moments, the gap's dE/d ln V was on average 1.0 eV from the measured one and its dE/dP 7 meV per GPa, though a soft crystal's error per GPa can be many times that, and those tests say nothing of a magnet's slopes."}, "notes": ["The remaining notes are on the crystal's structure and ground state.", "In our tests on oxides, the gap in r²SCAN with a U missed measured ones by 0.5 eV on average, and was about as often too wide as too narrow.", "r²SCAN+U can choose the wrong magnetic order, or give one to a crystal that really has none."], "caution": "Some of these results are doubtful; see the notes after them.", "structure": {"cell": {"a": 8.396, "b": 8.876, "c": 13.263, "beta": 108.61}, "sites": [["Mn", "4e", 0.033, 0.0063, 0.2194], ["Mn", "4e", 0.4398, 0.5035, 0.7299], ["P", "4e", 0.1623, 0.7353, 0.9272], ["P", "4e", 0.2343, 0.699, 0.1586], ["P", "4e", 0.2685, 0.2234, 0.843], ["P", "4e", 0.479, 0.2516, 0.0682], ["O", "4e", 0.0486, 0.6298, 0.4055], ["O", "4e", 0.1258, 0.6109, 0.8481], ["O", "4e", 0.1121, 0.1493, 0.8541], ["O", "4e", 0.1274, 0.6226, 0.2128], ["O", "4e", 0.1555, 0.6618, 0.0337], ["O", "4e", 0.2259, 0.1392, 0.2681], ["O", "4e", 0.2399, 0.6266, 0.6657], ["O", "4e", 0.3502, 0.703, 0.4527], ["O", "4e", 0.3603, 0.1961, 0.4564], ["O", "4e", 0.3859, 0.1168, 0.8179], ["O", "4e", 0.4145, 0.644, 0.1907], ["O", "4e", 0.4003, 0.1164, 0.1008], ["O", "4e", 0.4845, 0.6126, 0.8624]], "relaxed_in": "r²SCAN+U (U = 1.7 eV on Mn)", "starting_structure": "a calculated one from the Materials Project"}, "values": {"gap_slope_with_pressure_meV_per_GPa": -11.8, "gap_slope_with_log_volume_eV": 0.59, "least_direct_gap_slope_with_log_volume_eV": 0.52, "log_moment_slope_with_log_volume": 0.09, "hydrostatic_bulk_modulus_GPa": 49.7}, "ground_state": {"method": "r²SCAN+U", "program": "dft", "energy_above_hull_meV_per_atom": 10, "band_gap_eV": 1.76, "magnetic_order": "antiferromagnetic"}, "notes_on_the_results": {"notes": ["With 2% less and more volume (steps of 0.02 in ln V), and the shape and atoms relaxed, in the same magnetic order, the pressure changes by +1.05 and −0.94 GPa, which is a bulk modulus of 49.7 GPa. Each 1% of volume changes a by 0.31%, b by 0.38% and c by 0.40%, and the angles too.", "The r²SCAN+U gap changes by −8 meV when squeezed and by +15 meV when stretched, so dE/d ln V is 0.59 eV and dE/dP is −11.8 meV per GPa. The two sides differ, so that slope is rough.", "The least direct gap changes by −6 meV when squeezed and by +14 meV when stretched, so its dE/d ln V is 0.52 eV and its dE/dP is −10.5 meV per GPa. The two sides differ, so that slope is rough.", "The integral of the spin density's size, which is 0.44 μB per atom, changes by −0.18% when squeezed and by +0.18% when stretched, so d ln m/d ln V is 0.09.", "A slope of under 1 eV in the volume is within the method's error, so even its sign is unsure.", "The remaining notes are on the crystal's structure and ground state.", "Learned potentials relaxed some other structures of this formula and put them higher, and DFT didn't calculate them, so one may still be lower."]}, "run_times": {"this_property": ["r²SCAN+U relaxation in a fixed cell, 7 runs (152 atoms, 24 k-points, spin-polarised): from 7.6 min (6 steps) to 21 min (8 steps) on 16 vCPUs (Intel Xeon), summing to 93 min.", "r²SCAN+U single point with band energies, 3 runs (152 atoms, 24 k-points, bands at 26 k-points, spin-polarised): 5.0 to 7.5 min each on 16 vCPUs (Intel Xeon), summing to 19 min.", "Together these used 30 vCPU-hours."]}}